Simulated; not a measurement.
{"formula": "V5Mn4Rh", "space_group": "P4/mmm", "property": "magnetic ground state among collinear orders", "method": {"name": "r²SCAN", "program": "dft", "known_error": "On metals of V to Ni other than oxides and halides in our tests, it told rightly whether a magnet has a net moment or is an antiferromagnet in 82 of 96, made strong magnets' net moments 14% too large on average, and gave moments to 13 of 22 that have no magnetic order. Its competing phases and elements may have used any of our builds. Put on one zero, their energies agreed within 0.13 meV per atom in nine of ten, but about one magnetic run in fifty ended in another state."}, "notes": ["The moments are spins alone, and a site's is that within a sphere whose radius is about 0.4 of its atom's shortest bond.", "A label such as V1 counts that element's sites, in the structure's order.", "Moments that are too large can reverse the polarisation's sign, as they do in iron.", "In our tests r²SCAN made most magnetic metals' net moments too large, a few by over half. A weak moment can be several times too large, and even a large one may not be real.", "r²SCAN's large moments on V made several metals' volumes over 5% too large in our tests."], "caution": "Some of these results are doubtful; see the notes after them.", "structure": {"cell": {"a": 2.981, "c": 15.083}, "sites": [["V", "1a", 0, 0, 0], ["V", "2g", 0, 0, 0.1981], ["V", "2g", 0, 0, 0.3948], ["Mn", "2h", 0.5, 0.5, 0.0987], ["Mn", "2h", 0.5, 0.5, 0.2957], ["Rh", "1d", 0.5, 0.5, 0.5]], "relaxed_in": "r²SCAN", "starting_structure": "a calculated one from the Alexandria database"}, "values": {"magnetic_order": "ferrimagnetic", "kind_of_order_is_decided_in_this_method": true, "net_moment_μB_per_formula_unit": 0.37, "magnetisation_T": 0.033, "site_moments_μB": {"V1": 2.01, "V2": 1.97, "V3": 1.77, "Mn1": -2.72, "Mn2": -2.76, "Rh": -0.07}, "spin_polarisation_at_fermi_level_percent": -2, "list_of_orders": [{"order": "the ground state's order (spins opposed in all of the Mn2–V2 pairs at 2.57 Å, all of the Mn1–V1 pairs at 2.58 Å, none of the Mn1–Mn2 pairs at 2.97 Å and none of the V3–V3 pairs at 3.18 Å)", "energy_meV_per_magnetic_atom": 0}, {"order": "spins opposed in all of the Mn2–V2 pairs at 2.57 Å, all of the Mn1–V1 pairs at 2.58 Å, none of the Mn1–Mn2 pairs at 2.97 Å and all of the V3–V3 pairs at 3.18 Å", "energy_meV_per_magnetic_atom": 25}, {"order": "spins opposed in all of the Mn2–V2 pairs at 2.57 Å, all of the Mn1–V1 pairs at 2.58 Å, half of the Mn1–Mn2 pairs at 2.97 Å and all of the V3–V3 pairs at 3.18 Å (1.6 to 1.9 μB on only 4/5 of the V)", "energy_meV_per_magnetic_atom": 97}]}, "ground_state": {"method": "r²SCAN", "program": "dft", "energy_above_hull_meV_per_atom": 35}, "notes_on_the_results": {"notes": ["By their coarse meshes of k-points, the list's energies can be several meV off.", "The polarisation is averaged over about 0.1 eV, and is negative since it favours the minority spin.", "Spins are opposed in all of the Mn2–V2 pairs at 2.57 Å and in all of the Mn1–V1 pairs at 2.58 Å.", "This is the lowest state found from 75 collinear starts. The list's distances and energies, per V or Mn atom, are from rougher runs with fewer k-points, on the structure relaxed from parallel spins. Some spins of a parallel start turned over by themselves, so there is no relaxed parallel state to compare with. The list leaves out further states, from +103 up."]}}